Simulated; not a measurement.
{"formula": "Ag2CuCdCl6", "space_group": "P1", "property": "relaxed structure and formation energy", "method": {"name": "r²SCAN", "program": "dft", "known_error": "On oxides and halides in our tests, it missed measured formation enthalpies by 0.07 eV per atom and volumes by 1% on average. Its competing phases and elements may have used any of our builds. Put on one zero, their energies agreed within 0.13 meV per atom in nine of ten, but about one magnetic run in fifty ended in another state."}, "notes": ["The hull is built from a list of measured and predicted phases of these elements, in the same method. Most of those were relaxed by a learned potential and then loosely by DFT, which in a few left the potential's cell as it was.", "In our tests the cohesive energies of 22 transition metals missed by 0.4 eV per atom on average, and a compound carries its elements' errors in proportion.", "A label such as Ag1 counts that element's sites, in the structure's order.", "The formation energy is relative to fcc Ag, fcc Cu, hcp Cd and Cl₂ molecules.", "Our list of phases has no other structure of this formula, so none was compared.", "r²SCAN binds monovalent Cu in halides too weakly against divalent Cu and the metal, by 0.3 to 0.5 eV for each Cu atom in our tests against measurement. So it makes the real CuCl, CuBr and CuI unstable, and halides with less Cu too stable.", "Its gap is called direct or indirect in the zone of the magnetic cell, which is twice as large as the crystal's primitive cell and folds its bands.", "r²SCAN can choose the wrong magnetic order, or give one to a crystal that really has none."], "caution": "Some of these results are doubtful; see the notes after them.", "structure": {"cell": {"a": 6.554, "b": 6.605, "c": 6.796, "alpha": 62.65, "beta": 90.08, "gamma": 63.8}, "sites": [["Ag", "1a", 0, 0, 0], ["Ag", "1a", 0.4814, 0.0222, 0.5026], ["Cu", "1a", 0.199, 0.5796, 0.6312], ["Cd", "1a", 0.7009, 0.5771, 0.1369], ["Cl", "1a", 0.0935, 0.4689, 0.3847], ["Cl", "1a", 0.3025, 0.7131, 0.8555], ["Cl", "1a", 0.4204, 0.7237, 0.3886], ["Cl", "1a", 0.5912, 0.0541, 0.8761], ["Cl", "1a", 0.8129, 0.1015, 0.347], ["Cl", "1a", 0.9669, 0.4545, 0.8554]], "relaxed_in": "r²SCAN", "before_relaxation": {"source": "a calculated one from the Alexandria database", "space_group": "P1", "cell": {"a": 6.558, "b": 6.748, "c": 6.883, "alpha": 64.01, "beta": 89.8, "gamma": 65.18}, "sites": [["Ag", "1a", 0, 0, 0], ["Ag", "1a", 0.4583, 0.0371, 0.4913], ["Cu", "1a", 0.1827, 0.5929, 0.6081], ["Cd", "1a", 0.6911, 0.5826, 0.1151], ["Cl", "1a", 0.085, 0.477, 0.3656], ["Cl", "1a", 0.2789, 0.7356, 0.8245], ["Cl", "1a", 0.4015, 0.7445, 0.3645], ["Cl", "1a", 0.6041, 0.0298, 0.8629], ["Cl", "1a", 0.7771, 0.1334, 0.3079], ["Cl", "1a", 0.9703, 0.4429, 0.8422]]}}, "values": {"formation_energy_eV_per_atom": -0.853, "energy_above_hull_meV_per_atom": 44, "cohesive_energy_eV_per_atom": 2.7, "band_gap_eV": 0.61, "gap_is_direct": false, "least_direct_gap_eV": 0.67, "density_g_per_cm3": 4.43, "volume_Å3_per_atom": 22.66, "magnetic_order": "antiferromagnetic", "kind_of_order_is_decided_in_this_method": true, "net_moment_μB_per_formula_unit": 0.0, "dimensions_of_bonding": 3, "is_polar": true, "nearest_neighbours_Å": {"Cu–Cl": 2.3, "Cd–Cl": 2.51, "Ag–Cl": 2.57}, "neighbours": {"Ag1 and Ag2": "6 Cl at 2.57 to 3.33 Å [AgCl₆ octahedron, uneven bonds, angles 66 to 115°]", "Cu": "6 Cl (4 at 2.30 to 2.35 and 2 at 2.86 to 2.87 Å) [CuCl₆ octahedron, uneven bonds, angles 86 to 95°]", "Cd": "6 Cl at 2.51 to 2.76 Å [CdCl₆ octahedron, uneven bonds, angles 84 to 98°]", "Cl1, Cl2, Cl3 and Cl6": "1 Cu at 2.30 to 2.35 Å, 2 Ag (1 at 2.60 to 2.65 and 1 at 2.99 to 3.33 Å) and 1 Cd at 2.68 to 2.76 Å", "Cl4 and Cl5": "1 Cd at 2.51 to 2.54 Å, 2 Ag at 2.57 to 2.87 Å and 1 Cu at 2.86 to 2.87 Å"}, "shortest_distances_of_other_pairs_Å": {"Ag–Cu": 3.7, "Ag–Cd": 3.73}, "lowest_mixture_of_other_formulas": [{"formula": "AgCl", "space_group": "Fm-3m", "share_of_atoms": 0.4, "formation_energy_eV_per_atom": -0.642, "structure_is_from": "the Materials Project"}, {"formula": "CdCl2", "space_group": "R-3m", "share_of_atoms": 0.3, "formation_energy_eV_per_atom": -1.378, "structure_is_from": "the Materials Project"}, {"formula": "CuCl2", "space_group": "C2/m", "share_of_atoms": 0.3, "formation_energy_eV_per_atom": -0.755, "structure_is_from": "the Materials Project"}], "energy_above_that_mixture_meV_per_atom": 44}, "notes_on_the_results": {"notes": ["DFT reaches this structure both by itself and after a learned potential has taken the relaxation's first steps. No distortion of lower symmetry was looked for, except any that an order of spins or orbitals brings, so the crystal may be unstable against one.", "Through its 6 Cl, Ag1 shares a face with 1 Cu, edges with 3 Cd, and corners with 6 Ag (Ag–Cl–Ag 111 to 125°) and 3 Cu. Through its 6 Cl, Ag2 shares a face with 1 Cd, edges with 3 Cu, and corners with 6 Ag (Ag–Cl–Ag 111 to 125°) and 3 Cd. Through its 6 Cl, Cu shares a face with 1 Ag, edges with 3 Ag, and corners with 3 Ag and 6 Cd. Through its 6 Cl, Cd shares a face with 1 Ag, edges with 3 Ag, and corners with 3 Ag and 6 Cu.", "Without a U, the gap in r²SCAN of a compound with moments on an open d shell can be several times too narrow."]}, "run_times": {"relaxation_and_ground_state": ["The learned potential PET-MAD, first guess at the structure, which DFT may not use (10 atoms): 16 s on 4 vCPUs (AMD EPYC).", "r²SCAN single point, 7 runs (10 atoms): from 12 s (48 k-points, light settings) to 52 s (48 k-points, spin-polarised) on 4 vCPUs (Intel Xeon), summing to 3.5 min.", "r²SCAN single point, 11 runs (spin-polarised): from 11 s (20 atoms, 32 k-points, light settings) to 69 s (20 atoms, 90 k-points) on 16 vCPUs, summing to 5.3 min.", "r²SCAN relaxation, 2 runs (10 atoms, spin-polarised): 14 s (48 k-points, 5 steps) and 43 s (100 k-points, 6 steps) on 16 vCPUs.", "r²SCAN single point with band energies, 2 runs (20 atoms, 90 k-points, spin-polarised): 78 s (bands at 37 k-points) and 3.0 min (bands at 133 k-points) on 16 vCPUs (Intel Xeon).", "Together these used 3.1 vCPU-hours."]}}